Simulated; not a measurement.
{"formula": "Cu5Al", "space_group": "Cmmm", "property": "Bader charges", "method": {"name": "r²SCAN, with Bader's analysis of the density", "program": "our DFT code", "known_error": "In our tests on over 100 crystals, our DFT code's and VASP's mean charges of an element differed by 0.01 e in the median, and by about 0.3 e at most, in perchlorates, where our DFT code's match a calculation with all the electrons."}, "notes": ["Sites are numbered by element in the order of the structure's list, and are given only where an element's atoms differ by 0.05 e or more.", "A Bader charge is not an oxidation state: in a salt it's usually smaller, and in an alloy it also counts how the atoms share the space.", "Our own script averages the atoms' charges, and gives any maximum of the density on a bond between two like atoms of a non-metal or metalloid to those atoms.", "Electrons between the atoms, as in an electride, count as an atom's unless the density has a maximum there."], "structure": {"cell": {"a": 3.629, "b": 10.814, "c": 3.627}, "sites": [["Cu", "2a", 0, 0, 0], ["Cu", "4i", 0, 0.3313, 0], ["Cu", "4j", 0, 0.1665, 0.5], ["Al", "2c", 0.5, 0, 0.5]], "relaxed_in": "r²SCAN", "starting_structure": "a calculated one from the Alexandria database"}, "values": {"mean_charges_e": {"Cu": -0.33, "Al": 1.65}, "charges_of_unlike_sites_e": {"Cu1": -0.53, "Cu2": -0.27, "Cu3": -0.29}, "mean_basin_volumes_Å3": {"Cu": 12.8, "Al": 7.0}}, "ground_state": {"method": "r²SCAN", "program": "our DFT code", "energy_above_hull_meV_per_atom": 9, "magnetic_order": "none"}, "notes_on_the_results": {"notes": ["The remaining notes are on the crystal's structure and ground state.", "The crystal lies 9 meV per atom above another structure of this formula, one from Alexandria in space group P-62m."]}, "run_times": {"this_property": ["Our DFT code, r²SCAN single point with Bader charges (6 atoms, 1,200 k-points): 36 s on 4 vCPUs (Intel Xeon)."]}}